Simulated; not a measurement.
{"formula": "Au4InSn5", "space_group": "Immm", "property": "Bader charges", "method": {"name": "r²SCAN, with Bader's analysis of the density", "program": "our DFT code", "known_error": "In our tests on over 100 crystals, our DFT code's and VASP's mean charges of an element differed by 0.01 e in the median, and by about 0.3 e at most, in perchlorates, where our DFT code's match a calculation with all the electrons."}, "notes": ["Sites are numbered by element in the order of the structure's list, and are given only where an element's atoms differ by 0.05 e or more.", "A Bader charge is not an oxidation state: in a salt it's usually smaller, and in an alloy it also counts how the atoms share the space.", "Our own script averages the atoms' charges, and gives any maximum of the density on a bond between two like atoms of a non-metal or metalloid to those atoms.", "Electrons between the atoms, as in an electride, count as an atom's unless the density has a maximum there.", "The values leave out spin–orbit coupling."], "values": {"mean_charges_e": {"Au": -0.93, "In": 0.69, "Sn": 0.61}, "charges_of_unlike_sites_e": {"Au1": -0.84, "Au2": -1.02, "Sn1": 0.65, "Sn2": 0.6}, "mean_basin_volumes_Å3": {"Au": 27.0, "In": 25.6, "Sn": 24.4}}, "structure": {"cell": {"a": 4.389, "b": 7.406, "c": 15.721}, "sites": [["Au", "4g", 0, 0.2367, 0], ["Au", "4i", 0, 0, 0.292], ["In", "2b", 0, 0.5, 0.5], ["Sn", "2c", 0.5, 0.5, 0], ["Sn", "8l", 0, 0.28, 0.1722]], "relaxed_in": "r²SCAN", "starting_structure": "a calculated one from the Alexandria database"}, "ground_state": {"method": "r²SCAN", "program": "our DFT code", "energy_above_hull_meV_per_atom": 57, "magnetic_order": "none"}, "run_times": {"this_property": ["Our DFT code, r²SCAN single point with Bader charges (10 atoms, 432 k-points): 14 s on 16 vCPUs (AMD EPYC)."]}}